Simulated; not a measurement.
{"formula": "La8NiAu2", "space_group": "C2/m", "property": "orbital make-up of the electronic states", "method": {"name": "r²SCAN, with Löwdin's projections of the states", "program": "our DFT code", "known_error": "In our tests on 61 crystals, our DFT code and VASP agreed within 0.05 eV on a centre and 1 point on a share nine times in ten, but another choice of orbitals often changes a share by 10 to 60% of itself, and typically moves a centre by 0.1 eV, or by 0.3 for an early metal's d and 0.7 for a metal's p."}, "notes": ["Our DFT code projects the states on free atoms' orbitals, made orthogonal by Löwdin's method, and our own script averages over energy, so counts and shares are approximate.", "A shell's centre is the mean energy of the middle 80% of its filled states, over all its element's atoms, and its marks are the means around their 10% and 90% points. Its count includes its share of the bonds, so a formally empty shell has one too.", "Energies are from the Fermi level, and states are counted down to −12 eV, or −17 for La 5d. A shell may have gaps between its marks, so its centre is a mean and needn't be a level. Weight in a distant band can pull a mark far out, and the centre too.", "Densities of states are of both spins, and are converged to about 5%, except beside narrow peaks and in dips. Those at the Fermi level are averaged over about 0.1 eV, so beside a steep edge they take in its tail.", "The rest of the states lies in shells that aren't named, such as most elements' outer s, or in no orbital, as between the atoms. Most metals' empty p shells aren't projected on, so their neighbours' counts and shares take in part of that weight.", "The d shell of La is wide enough to take in part of the neighbours' states, so its weight in the filled states and at the Fermi level can be too high.", "The f shell of La is empty in the free atom, so its count is mixed in from other states, and its weight in the filled states and at the Fermi level depends much on the projection.", "These states are calculated without spin–orbit coupling, which would split Au 5d."], "structure": {"cell": {"a": 19.203, "b": 5.19, "c": 7.025, "beta": 109.38}, "sites": [["La", "4i", 0.0877, 0, 0.4571], ["La", "4i", 0.1676, 0, 0.0076], ["La", "4i", 0.297, 0, 0.6609], ["La", "4i", 0.4791, 0, 0.1972], ["Ni", "2a", 0, 0, 0], ["Au", "4i", 0.3298, 0, 0.2612]], "relaxed_in": "r²SCAN", "starting_structure": "a calculated one from the Alexandria database"}, "values": {"filled_shells": {"La 5d": {"electrons_per_atom": 2.3, "centre_eV": -1.31, "lower_mark_eV": -4.1, "upper_mark_eV": -0.3}, "La 4f": {"electrons_per_atom": 0.1, "centre_eV": -1.1, "lower_mark_eV": -4.2, "upper_mark_eV": -0.1}, "Ni 3d": {"electrons_per_atom": 8.8, "centre_eV": -1.77, "lower_mark_eV": -2.1, "upper_mark_eV": -1.0}, "Au 5d": {"electrons_per_atom": 9.4, "centre_eV": -4.94, "lower_mark_eV": -5.1, "upper_mark_eV": -4.8}}, "states_at_the_fermi_level_per_eV_per_atom": 0.88, "mean_states_per_eV_per_atom_in_ranges_from_the_fermi_level": {"−1.5 to 0 eV": 1.08, "−0.3 to 0 eV": 0.95, "0 to 0.3 eV": 0.91, "0 to 1.5 eV": 1.45}, "shares_at_the_fermi_level_percent": {"La 5d": 70, "La 4f": 9, "Ni 3d": 5, "Au 5d": 1, "the rest": 15}, "states_at_the_fermi_level_per_eV_per_atom_of_its_element": {"La 5d": 0.84, "La 4f": 0.11, "Ni 3d": 0.46, "Au 5d": 0.06}}, "ground_state": {"method": "r²SCAN", "program": "our DFT code", "energy_above_hull_meV_per_atom": 34, "magnetic_order": "none"}, "notes_on_the_results": {"notes": ["Within 1.5 eV of the Fermi level the density of states, per eV and atom and averaged over about 0.1 eV, is highest (2.30) at the upper end of that range. Within 1.5 eV of the Fermi level it is lowest (0.88) at the Fermi level."]}, "run_times": {"this_property": ["Our DFT code, r²SCAN single point with density of states (11 atoms, 294 k-points, 1,690-point k-mesh for the density of states): 1.7 min on 16 vCPUs (AMD EPYC)."]}}